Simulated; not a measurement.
{"formula": "C5H8O5Zn", "space_group": "P2_1/c", "property": "refractive index and optical absorption", "method": {"name": "r²SCAN+rVV10 by independent particles, moved to HSE06's gap, without excitons, local fields, phonons or spin–orbit coupling", "program": "dft", "known_error": "In our tests on 54 crystals with direct gaps over 1.2 eV, it missed the refractive index measured below the gap by 3% on average, while Abbe numbers were about a quarter too high, and absorption near the edge was often only half the measured."}, "notes": ["Local fields would lower the index and the absorption most for light polarised perpendicular to its layers. In our tests on four layered semiconductors, that index less the one within the layers was 0.2 to 0.6 too high, so a large birefringence may be half the real one, and a small one many times too small or of the wrong sign.", "The onsets share the error of HSE06's gap. In our tests on 19 crystals other than halides to which it gave over 6 eV, HSE06 missed the measured gap, mostly an edge of absorption, by 0.65 eV on average, and was usually too narrow.", "Coordinates of k are in the reciprocal axes of the conventional cell.", "The remaining notes are on the crystal's structure and ground state.", "The gap in r²SCAN+rVV10 is typically 20 to 30% too narrow, by our tests."], "values": {"refractive_index_at_long_wavelengths": 1.61, "electronic_permittivity": 2.58, "refractive_index_at_589_nm": 1.62, "refractive_index_at_589_nm_by_polarisation": {"at 27° from a": 1.55, "along b": 1.65, "at 15° from c": 1.66}, "birefringence_at_long_wavelengths": 0.113, "birefringence_at_589_nm": 0.119, "abbe_number": 61, "onset_of_direct_absorption_at_1_per_μm_eV": 6.19, "onset_above_band_gap_eV": 0.07, "onset_of_direct_absorption_at_10_per_μm_eV": 6.67, "direct_absorption_at_589_nm_per_μm": 0, "efficiency_of_an_ideal_solar_cell_0.5_μm_thick_by_direct_absorption_percent": 0.0}, "structure": {"cell": {"a": 8.482, "b": 8.509, "c": 9.413, "beta": 102.14}, "sites": [["Zn", "4e", 0.1369, 0.1531, 0.3575], ["H", "4e", 0.166, 0.5667, 0.0636], ["H", "4e", 0.2131, 0.1086, 0.6204], ["H", "4e", 0.2167, 0.6589, 0.4071], ["H", "4e", 0.3511, 0.7219, 0.0328], ["H", "4e", 0.4013, 0.5123, 0.8528], ["H", "4e", 0.4209, 0.6036, 0.4674], ["H", "4e", 0.4488, 0.6976, 0.7874], ["H", "4e", 0.4708, 0.026, 0.7734], ["C", "4e", 0.1288, 0.6335, 0.6746], ["C", "4e", 0.2472, 0.1076, 0.0861], ["C", "4e", 0.2782, 0.5662, 0.627], ["C", "4e", 0.3179, 0.6578, 0.5002], ["C", "4e", 0.4225, 0.5751, 0.7576], ["O", "4e", 0.0614, 0.5594, 0.7599], ["O", "4e", 0.0796, 0.7318, 0.1249], ["O", "4e", 0.2164, 0.0319, 0.5426], ["O", "4e", 0.2234, 0.203, 0.184], ["O", "4e", 0.2512, 0.1496, 0.9598]], "relaxed_in": "r²SCAN+rVV10", "starting_structure": "a measured one from the Crystallography Open Database"}, "ground_state": {"method": "r²SCAN+rVV10", "program": "dft", "energy_above_hull_meV_per_atom": 95, "magnetic_order": "none"}, "notes_on_the_results": {"notes": ["Every transition is moved up by 1.39 eV, which makes the least direct gap 6.16 eV, as in HSE06. The band gap in HSE06 is 6.12 eV, and without phonons nothing is absorbed between the two.", "The transition across r²SCAN+rVV10's least direct gap, at the zone-boundary point k = (0.5, 0, 0), is forbidden or nearly so: its Kane energy 2|p|²/m is under 0.01 eV. The first transition at that point whose mean Kane energy is 1 eV or more lies 1.46 eV higher.", "Some polarisation reaches 1 per μm at 6.18 eV, and at 6.67 eV all of them do, a spread of 0.50 eV.", "Up to 13 eV, the mean ε₂, smoothed, has peaks of 0.50 at 6.8 eV and 2.2 at 8.7 eV."]}, "run_times": {"this_property": ["HSE06 single point with band energies (76 atoms, 12 k-points, bands at 3 k-points): 2.2 min on 32 vCPUs (AMD EPYC).", "r²SCAN+rVV10 single point with independent-particle optics, 2 runs (76 atoms, 24 k-points): 31 s (1 k-point for the optics, 118 empty bands) and 8.4 min (170 empty bands) on 16 vCPUs (AMD EPYC).", "Together these used 3.6 vCPU-hours."]}}